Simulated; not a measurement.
{"formula": "Cs3CuF6", "space_group": "C2/m", "property": "Bader charges", "method": {"name": "r²SCAN, with Bader's analysis of the density", "program": "our DFT code", "known_error": "In our tests on over 100 crystals, our DFT code's and VASP's mean charges of an element differed by 0.01 e in the median, and by about 0.3 e at most, in perchlorates, where our DFT code's match a calculation with all the electrons."}, "notes": ["A Bader charge is not an oxidation state: in a salt it's usually smaller, and in an alloy it also counts how the atoms share the space.", "Our own script averages the atoms' charges, and gives any maximum of the density on a bond between two like atoms of a non-metal or metalloid to those atoms.", "The remaining notes are on the crystal's structure and ground state.", "r²SCAN can choose the wrong magnetic order, or give one to a crystal that really has none."], "caution": "The crystal's structure or ground state is in some doubt; see the notes after the results.", "structure": {"cell": {"a": 11.374, "b": 6.51, "c": 6.72, "beta": 124.85}, "sites": [["Cs", "2a", 0, 0, 0], ["Cs", "4i", 0.2451, 0, 0.7422], ["Cu", "2d", 0, 0.5, 0.5], ["F", "4i", 0.3003, 0, 0.2522], ["F", "8j", 0.0276, 0.2937, 0.3304]], "relaxed_in": "r²SCAN", "starting_structure": "a calculated one from the Alexandria database"}, "values": {"mean_charges_e": {"Cs": 0.92, "Cu": 1.74, "F": -0.75}, "mean_basin_volumes_Å3": {"Cs": 34.5, "Cu": 7.0, "F": 15.6}}, "ground_state": {"method": "r²SCAN", "program": "our DFT code", "energy_above_hull_meV_per_atom": 0, "magnetic_order": "antiferromagnetic"}, "notes_on_the_results": {"notes": ["The remaining notes are on the crystal's structure and ground state.", "The crystal's relaxation began in space group P-1 with 10 atoms in the primitive cell, and ended within 0.03 Å of the higher symmetry of space group C2/m.", "Without a U, the gap in r²SCAN of a compound with moments on an open d shell can be several times too narrow."]}, "run_times": {"this_property": ["Our DFT code, r²SCAN single point with Bader charges (20 atoms, 108 k-points, spin-polarised): 36 s on 16 vCPUs (AMD EPYC)."]}}